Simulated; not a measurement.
{"formula": "BaLaIn", "space_group": "P4/nmm", "property": "Bader charges", "method": {"name": "r²SCAN, with Bader's analysis of the density", "program": "our DFT code", "known_error": "In our tests on over 100 crystals, our DFT code's and VASP's mean charges of an element differed by 0.01 e in the median, and by about 0.3 e at most, in perchlorates, where our DFT code's match a calculation with all the electrons."}, "notes": ["A Bader charge is not an oxidation state: in a salt it's usually smaller, and in an alloy it also counts how the atoms share the space.", "Our own script averages the atoms' charges, and gives any maximum of the density on a bond between two like atoms of a non-metal or metalloid to those atoms.", "Electrons between the atoms, as in an electride, count as an atom's unless the density has a maximum there.", "The remaining notes are on the crystal's structure and ground state.", "r²SCAN can give a metal moments that are too large, or that the real one lacks, and can choose the wrong order."], "values": {"mean_charges_e": {"Ba": 0.76, "La": 0.83, "In": -1.59}, "mean_basin_volumes_Å3": {"Ba": 45.9, "La": 30.7, "In": 46.4}}, "structure": {"origin_choice": 2, "cell": {"a": 4.216, "c": 13.836}, "sites": [["Ba", "2c", 0.25, 0.25, 0.143], ["La", "2c", 0.25, 0.25, 0.4161], ["In", "2c", 0.25, 0.25, 0.697]], "relaxed_in": "r²SCAN", "starting_structure": "a calculated one from the Alexandria database"}, "ground_state": {"method": "r²SCAN", "program": "our DFT code", "energy_above_hull_meV_per_atom": 39, "magnetic_order": "antiferromagnetic"}, "notes_on_the_results": {"notes": ["The remaining notes are on the crystal's structure and ground state.", "The crystal's relaxation began in space group Pmmn with 6 atoms in the primitive cell, and ended within 0.03 Å of the higher symmetry of space group P4/nmm.", "Another structure of this formula, one from Alexandria in space group P4/nmm too but with its atoms arranged differently, lies 18 meV per atom below the crystal."]}, "run_times": {"this_property": ["Our DFT code, r²SCAN single point with Bader charges (12 atoms, 192 k-points, spin-polarised): 43 s on 16 vCPUs (AMD EPYC)."]}}